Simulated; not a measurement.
{"formula": "Ag2TiTe3", "space_group": "P2_1/m", "property": "orbital make-up of the electronic states", "method": {"name": "r²SCAN+rVV10, with Löwdin's projections of the states", "program": "our DFT code", "known_error": "In our tests on 61 crystals, our DFT code and VASP agreed within 0.05 eV on a centre and 1 point on a share nine times in ten, but another choice of orbitals often changes a share by 10 to 60% of itself, and typically moves a centre by 0.1 eV, or by 0.3 for an early metal's d and 0.7 for a metal's p."}, "notes": ["Our DFT code projects the states on free atoms' orbitals, made orthogonal by Löwdin's method, and our own script averages over energy, so counts and shares are approximate.", "A shell's centre is the mean energy of the middle 80% of its filled states, over all its element's atoms, and its marks are the means around their 10% and 90% points. Its count includes its share of the bonds, so a formally empty shell has one too.", "Energies are from the valence-band top, and states are counted down to −12 eV, or −17 for Ti 3d, Te 5s and Te 5p. A shell may have gaps between its marks, so its centre is a mean and needn't be a level. Weight in a distant band can pull a mark far out, and the centre too.", "The shares of the highest filled and the lowest empty state are means over any states that are degenerate with them. Those within 0.3 eV can differ, since a flatter band nearby can outweigh that state.", "The rest of the states lies in shells that aren't named, such as most elements' outer s, or in no orbital, as between the atoms. Most metals' empty p shells aren't projected on, so their neighbours' counts and shares take in part of that weight.", "These states are calculated without spin–orbit coupling, which would split Te 5p.", "The remaining notes are on the crystal's structure and ground state.", "r²SCAN+rVV10 puts Cu's and Ag's filled d levels too high, so such a compound's gap is typically 0.6 to 1.1 eV too narrow, and can close."], "caution": "The crystal's structure or ground state is in some doubt; see the notes after the results.", "structure": {"cell": {"a": 7.725, "b": 3.938, "c": 10.752, "beta": 98.11}, "sites": [["Ag", "2e", 0.0668, 0.25, 0.4245], ["Ag", "2e", 0.6062, 0.25, 0.0721], ["Ti", "2e", 0.2351, 0.25, 0.7145], ["Te", "2e", 0.5682, 0.25, 0.8059], ["Te", "2e", 0.6974, 0.25, 0.4634], ["Te", "2e", 0.953, 0.25, 0.169]], "relaxed_in": "r²SCAN+rVV10", "starting_structure": "a calculated one from the Alexandria database"}, "values": {"filled_shells": {"Ag 4d": {"electrons_per_atom": 9.8, "centre_eV": -4.97, "lower_mark_eV": -5.8, "upper_mark_eV": -3.3}, "Ti 3d": {"electrons_per_atom": 2.8, "centre_eV": -2.25, "lower_mark_eV": -5.6, "upper_mark_eV": -0.8}, "Te 5s": {"electrons_per_atom": 1.9, "centre_eV": -11.44, "lower_mark_eV": -12.1, "upper_mark_eV": -7.5}, "Te 5p": {"electrons_per_atom": 4.5, "centre_eV": -2.86, "lower_mark_eV": -5.5, "upper_mark_eV": -1.0}}, "shares_within_0.3_eV_of_the_valence_band_top_percent": {"Te 5p": 50, "Ti 3d": 38, "Ag 4d": 10, "the rest": 2}, "shares_within_0.3_eV_of_the_conduction_band_bottom_percent": {"Ti 3d": 80, "Te 5p": 12, "Ag 4d": 2, "Te 5s": 1, "the rest": 6}, "shares_of_the_highest_filled_state_percent": {"Te 5p": 59, "Ti 3d": 29, "Ag 4d": 10, "the rest": 2}, "shares_of_the_lowest_empty_state_percent": {"Ti 3d": 84, "Te 5p": 5, "Ag 4d": 2, "Te 5s": 1, "the rest": 7}}, "ground_state": {"method": "r²SCAN+rVV10", "program": "our DFT code", "energy_above_hull_meV_per_atom": 67, "magnetic_order": "none"}, "notes_on_the_results": {"notes": ["The remaining notes are on the crystal's structure and ground state.", "Another structure of this formula, one built by analogy with a form of Cu₂TiTe₃, in space group C2/m, lies 25 meV per atom below the crystal."]}, "run_times": {"this_property": ["Our DFT code, r²SCAN+rVV10 single point with density of states (12 atoms, 96 k-points, 672-point k-mesh for the density of states): 70 s on 16 vCPUs (Intel Xeon)."]}}